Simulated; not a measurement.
{"reaction": "BiCl → Bi + Cl", "what": "Loss of Cl from bismuth monochloride as a radical, in the gas", "about": "Each species is calculated as one uncharged molecule in vacuum, in its lowest form found, whatever its form in a real solid, liquid or vapour. Molecules are chosen to fill series, and some have never been made.", "series": ["Loss of Cl from MCl as a radical, in the gas", "Loss of X from BiX as a radical, in the gas", "Loss of Cl from BiClₙ as a radical, in the gas"], "method": {"program": "The DFT code, in Gaussian basis sets, with all electrons and scalar relativity (X2C).", "structures": "Shapes, conformers and spins were searched with the learned potential OrbMol-v2. The lowest few of each spin were then relaxed in PBE0-D3(BJ), which also gave the harmonic vibrations. That used x2c-TZVPPall on C and H, and the energies' basis on other atoms.", "energies": "Single points on those structures, each with a search for lower electronic states, in x2c-TZVPPall (quadruple zeta from K on) with added diffuse functions, and with no counterpoise correction. Open shells are unrestricted, and so is a singlet where that lowers it. Each species has the spin that is lowest in ωB97M-V, which is the main method. ωB97M(2) is a double hybrid.", "CCSD(T)": "On restricted Hartree–Fock orbitals, in x2c-TZVPPall, plus MP2's change on going to x2c-QZVPPall with added diffuse functions. Hf to Hg instead have cc-pwCVTZ-PP and cc-pwCVQZ-PP, with core potentials. The valence is correlated, with any shells just under it, and the rest is frozen. It isn't extrapolated to a complete basis.", "thermal_terms": "An ideal gas at 1 bar, of rigid rotors with PBE0-D3(BJ)'s unscaled harmonic vibrations. The entropy of modes under about 100 cm⁻¹ is damped by Grimme's formula. Only one conformer counts, so entropies and free energies of floppy molecules are rough. All the methods share these terms, and the spin–orbit shift.", "charges_and_bond_orders": "Intrinsic charges and spin populations come from the DFT code's own form of intrinsic atomic orbitals, and bond orders are Wiberg–Mayer indices in similar orbitals.", "spin_orbit_coupling": "Its shift is that of self-consistent two-component PBE0, in a triple-zeta basis with spin–orbit core potentials on heavy atoms. A light degenerate radical has its first-order lowering instead, and a free F, Cl or Br atom has its hydride's shift plus that lowering (an atom's from the DFT code's built-in PBE atom)."}, "check_against_measurements": "This reaction counts as unchecked, as the check had too few cases like it. On 36 measured main-group bond enthalpies (nearly all to H, halogens or alkyls, and none of them to Ga or In), ωB97M-V is off by a mean of 10 kJ/mol (3.1%), and passes the marks that were set beforehand.", "check_of_the_search": "Of 139 random reactions that were searched again, with 2.5 times the effort and other random starts, 0 of 263 species and 2 of 32 saddles came out over 4 kJ/mol lower. The largest fall in a barrier was 41 kJ/mol (13%). The reaction enthalpies moved by a mean of 0.1 kJ/mol (0.04%). That leaves out 1 whose repeat hadn't ended.", "doubts": ["BiCl has a degenerate ground state, whose spin–orbit lowering (about 32 kJ/mol to first order) is treated only roughly, and may be missed in part or wholly. Every method shares that error."], "products_less_reactants": {"enthalpy_at_298_K_kJ_per_mol": {"ωB97M-V": 299.1, "PBE0-D3(BJ)": 301.2, "r²SCAN-D4": 302.7, "ωB97M(2)": 291.0, "CCSD(T)": 280.5}, "agreement": "The 5 values agree on its sign. They span 22 kJ/mol, or 7% of ωB97M-V's.", "its_parts_kJ_per_mol": {"ωB97M-V electronic energy": 301.7, "spin–orbit shift": -3.4, "PBE0-D3(BJ) zero-point energy": -2.0, "heating to 298 K": 2.8}, "PBE0-D3(BJ)_entropy_at_298_K_J_per_mol_K": 97, "ωB97M-V_Gibbs_energy_at_1_bar_kJ_per_mol": {"298 K": 270, "500 K": 250, "700 K": 230}, "D3(BJ)_dispersion's_part_of_PBE0's_value_kJ_per_mol": 3.6}, "the_broken_bond_in_PBE0-D3(BJ)": {"ligand": "Cl", "distances_Å": {"Bi–Cl": 2.432}, "bond_order": 0.98, "relaxed_force_constant_N_per_m": 202, "ligand's_intrinsic_charge_e": -0.37, "ligand's_Bader_charge_e": -0.54, "electronic_energy_to_part_the_unrelaxed_fragments_kJ_per_mol": 303, "their_relaxation_afterwards_kJ_per_mol": {"the rest": 0, "the ligand": 0}}, "ceilings_on_the_rate": {"method": "A rough ceiling, as no path was searched: the equilibrium constant, times the rate at which the two products would rejoin if every collision of hard spheres 5 Å across did so, and at most kT/h. A barrier to rejoining, a change of spin or the need to line up makes the real rate lower, perhaps by powers of ten. It's the forward rate alone, in the high-pressure limit, so a small molecule at a reactor's pressure can be far slower, and a surface far faster. The rates aren't checked against measurements, and an error of 10 kJ/mol changes one 8-fold at 300 °C. The methods share their entropies, whose error can be tenfold too, and isn't in the spread.", "200 °C": {"log10_of_the_rate_per_s": {"ωB97M-V": -18.1, "PBE0-D3(BJ)": -18.3, "r²SCAN-D4": -18.5, "ωB97M(2)": -17.2, "CCSD(T)": -16.0}, "spread_across_methods_in_powers_of_ten": 2.4, "in_ωB97M-V": {"set_by": "the products' parting", "ΔH_kJ_per_mol": 300, "log10_of_the_prefactor_of_exp(−ΔH/RT)_per_s": 15.1}}, "300 °C": {"log10_of_the_rate_per_s": {"ωB97M-V": -12.3, "PBE0-D3(BJ)": -12.5, "r²SCAN-D4": -12.6, "ωB97M(2)": -11.6, "CCSD(T)": -10.6}, "spread_across_methods_in_powers_of_ten": 2.0, "in_ωB97M-V": {"set_by": "the products' parting", "ΔH_kJ_per_mol": 301, "log10_of_the_prefactor_of_exp(−ΔH/RT)_per_s": 15.1}}, "400 °C": {"log10_of_the_rate_per_s": {"ωB97M-V": -8.3, "PBE0-D3(BJ)": -8.4, "r²SCAN-D4": -8.6, "ωB97M(2)": -7.6, "CCSD(T)": -6.8}, "spread_across_methods_in_powers_of_ten": 1.7, "in_ωB97M-V": {"set_by": "the products' parting", "ΔH_kJ_per_mol": 302, "log10_of_the_prefactor_of_exp(−ΔH/RT)_per_s": 15.1}}}, "species": [{"species": "BiCl", "name": "bismuth monochloride", "formula": "BiCl", "spin": "triplet", "⟨S²⟩_in_ωB97M-V": 2.005, "spins_tried": ["singlet", "triplet"], "starts_relaxed": {"by the learned potential": 18, "by DFT, until clearly higher": 2}, "in_PBE0-D3(BJ)": {"bonds_to_the_centre": [{"ligand": "Cl", "count": 1, "distances_Å": {"Bi–Cl": 2.432}, "bond_order": 0.98, "relaxed_force_constant_N_per_m": 202, "ligand's_intrinsic_charge_e": -0.37}], "centre's_charge_e": {"intrinsic": 0.37, "Bader": 0.54}, "centre's_intrinsic_spin_population": 1.92, "dipole_moment_D": 2.89, "highest_filled_level_eV": -6.22, "orbital_gap_eV": 3.29, "zero_point_energy_kJ_per_mol": 2.0, "entropy_at_298_K_J_per_mol_K": 255, "strongest_harmonic_infrared_bands_[cm⁻¹,km/mol]": [[336, 44]], "atoms_Å": "Bi 0.000 0.000 0.000; Cl -2.269 -0.644 0.594"}}, {"species": "Bi", "name": "bismuth atom", "formula": "Bi", "spin": "quartet", "⟨S²⟩_in_ωB97M-V": 3.753, "spins_tried": ["doublet", "quartet"], "electronic_energies_of_other_low_spins_over_this_one_kJ_per_mol": {"broken-symmetry doublet (a mixture of spins, with ⟨S²⟩ = 1.76 in ωB97M-V)": {"ωB97M-V": 48.9, "PBE0-D3(BJ)": 59.1, "r²SCAN-D4": 55.4, "ωB97M(2)": 59.0}}, "in_PBE0-D3(BJ)": {"centre's_intrinsic_spin_population": 3.0, "dipole_moment_D": 0.0, "highest_filled_level_eV": -6.21, "orbital_gap_eV": 3.74, "zero_point_energy_kJ_per_mol": 0.0, "entropy_at_298_K_J_per_mol_K": 187, "atoms_Å": "Bi 0.000 0.000 0.000"}}, {"species": "Cl", "name": "chlorine atom", "formula": "Cl", "smiles": "[Cl]", "spin": "doublet", "⟨S²⟩_in_ωB97M-V": 0.752}], "run_times": ["search over shapes, conformers and spins, with the learned potential OrbMol-v2 (2 atoms): 8 s on 4 vCPUs (AMD EPYC).", "PBE0-D3(BJ) relaxations and vibrations, in the DFT code, 3 runs (1 to 2 atoms): 5 to 56 s each on 4 vCPUs (AMD EPYC, Intel Xeon).", "single points in four functionals, with PBE0's charges and bond orders, in the DFT code, 4 runs (1 to 2 atoms): 7 to 41 s each on 4 vCPUs (AMD EPYC, Intel Xeon).", "PBE0 single points without and with spin–orbit coupling, in the DFT code, 3 runs (1 to 2 atoms): 3 to 16 s each on 4 vCPUs (AMD EPYC).", "CCSD(T) in a triple-zeta basis, and MP2 in a quadruple-zeta one, in the DFT code (2 atoms): 16 s on 8 vCPUs (AMD EPYC).", "CCSD(T) in a triple-zeta basis, and MP2 in a quadruple-zeta one, in the DFT code, 2 runs (1 atoms): 4 to 10 s each on 4 vCPUs (AMD EPYC).", "PBE0-D3(BJ) single points of the two unrelaxed fragments, in the DFT code (1 atoms): 3 s on 4 vCPUs (AMD EPYC)."]}